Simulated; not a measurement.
{"material": "amorphous Si₅₂Ti₂₅B₁₄Ge₉ oxide", "family": "silicate glasses and oxynitrides", "design": {"base": "Si", "second": "Ge", "second_percent": 9, "third": "B", "third_percent": 14, "fourth": "Ti", "fourth_percent": 25, "nitrogen": 0}, "nominal_atomic_percent": {"B": 4.78, "Ge": 3.07, "O": 65.87, "Si": 17.75, "Ti": 8.53}, "method": "One cell of this glass, which learned potentials quenched from the melt and DFT then relaxed. One cell's values scatter about the glass's. Springs kept the hot anions from pairing. So fast a quench leaves more disorder than a real glass has, and the composition may really crystallise or unmix. VASP then calculated the cells in r²SCAN+rVV10 at one k-point, without spin. A cell counts as relaxed if no force is over 0.15 eV/Å. A learned potential proposes how the ions follow a strain or a field, and directions in which it slides are pinned. That can leave one cell's modulus a fifth too high. The moduli are Voigt's averages, an upper bound. Neighbours are counted within 1.32 times the cation's usual distance to its three nearest anions, and their means are over the cations. The mean bond length averages each kind of bond's median. The formation energy is from the elements' crystals and molecules, whose runs had their own cutoff and k-meshes, with no correction. The electrons' responses are plain r²SCAN's. The spectrum is of independent electrons on a finer mesh, with the empty bands raised by HSE06's shift. Tauc's line is fitted where α is 30,000 to 200,000 per cm, and no gap is given where it ends well below the cells' lowest transitions. The index is at 633 nm, from ε∞ in a finite field, with that spectrum's dispersion.", "check_against_measurements": {"summary": "Against measurements on dense films and bulk glasses of oxides and oxynitrides, this method's mean error, and its root-mean-square error in a change, were: density 1% low and 5% (45 cases); Young's modulus 18% low and 21% (29 cases); index 1% high and 3% (34 cases); dielectric constant κ 3% low and 37% (76 cases); Tauc gap 13% low and 23% (31 cases, and 1 with no value). Over amorphous materials of all sorts, they were 1% high and 2% for 50 bond lengths, and 1% high and 13% for 53 coordination numbers. No formation energy or thermal conductivity was compared.", "properties": {"density": {"bar": "met", "least_change_taken_as_resolved": "12%"}, "Young's modulus": {"bar": "missed, with an error in a change of 21% (23% among films), against a bar of 11% and 64% for predicting no change", "least_change_taken_as_resolved": "26%"}, "refractive index": {"bar": "missed, with an error in a change of 4.1% among films, against a bar of 3.5% and 19% for predicting no change", "least_change_taken_as_resolved": "7%"}, "dielectric constant κ": {"bar": "missed, with an error in a change of 37% (45% among films), against a bar of 15% and 90% for predicting no change", "least_change_taken_as_resolved": "57%"}, "Tauc gap": {"bar": "missed, with an error in a change of 23%, against a bar of 9% and 39% for predicting no change", "least_change_taken_as_resolved": "26%"}, "mean bond length": {"bar": "missed, with an error in a change of 2.7% among films, against a bar of 2% and 22% for predicting no change", "least_change_taken_as_resolved": "4%"}, "mean coordination number": {"bar": "missed, with an error in a change of 13% (15% among films), against a bar of 10% and 69% for predicting no change", "least_change_taken_as_resolved": "17%"}}}, "atoms_in_the_cell": {"B": 4, "Ge": 3, "O": 66, "Si": 18, "Ti": 9}, "density_g_per_cm3": 2.623, "youngs_modulus_gpa": 52.18, "mean_coordination": 4.088, "mean_bond_length_angstrom": 1.68, "formation_energy_ev_per_atom": -2.864, "static_dielectric_constant": 5.798, "refractive_index": 1.652, "tauc_gap_ev": 4.837, "bulk_modulus_gpa": 30.998, "shear_modulus_gpa": 21.395, "electronic_dielectric_constant": 2.659, "hse06_gap_between_levels_at_gamma_ev": 4.592, "failures": [], "structure_from_the_learned_potential": {"cubic_cell_side_angstrom": 11.249, "positions_angstrom": {"B": [[2.634, 7.656, 3.818], [6.995, 5.852, 11.156], [1.995, 1.618, 3.623], [9.141, 4.122, 6.832]], "Ge": [[8.265, 1.892, 5.742], [4.478, 4.438, 5.408], [1.226, 3.503, 5.495]], "O": [[6.537, 9.431, 10.872], [3.761, 7.817, 0.598], [1.034, 2.069, 4.47], [1.235, 8.503, 0.678], [7.092, 5.16, 9.95], [7.609, 2.456, 9.585], [8.724, 8.059, 6.667], [11.039, 7.958, 8.713], [5.024, 6.041, 5.844], [9.443, 0.912, 6.622], [9.308, 3.827, 11.183], [10.16, 1.016, 9.329], [10.033, 6.893, 4.377], [5.31, 3.334, 6.443], [9.466, 6.096, 9.504], [5.901, 5.633, 0.668], [1.805, 6.019, 1.309], [4.305, 10.469, 7.596], [3.748, 9.972, 10.086], [9.257, 5.451, 6.94], [5.489, 3.176, 10.935], [3.247, 1.731, 6.769], [8.834, 3.546, 5.642], [2.532, 2.964, 9.194], [0.219, 6.982, 6.541], [5.146, 0.282, 5.516], [8.805, 2.543, 2.132], [10.52, 9.396, 2.087], [7.592, 1.537, 4.225], [4.938, 8.79, 5.631], [0.723, 2.823, 7.017], [6.743, 7.388, 4.403], [9.855, 8.417, 11.015], [10.686, 1.659, 0.575], [2.08, 0.301, 3.259], [10.538, 6.195, 0.739], [2.737, 10.272, 5.487], [0.258, 10.042, 4.444], [7.972, 6.691, 0.33], [0.155, 4.772, 4.965], [4.817, 10.582, 1.467], [5.17, 1.57, 8.801], [2.411, 8.919, 3.321], [6.307, 0.75, 11.077], [2.883, 2.506, 3.123], [2.519, 8.718, 8.074], [5.019, 3.957, 3.802], [3.933, 7.194, 3.832], [0.842, 4.461, 10.67], [8.795, 11.078, 0.024], [3.889, 5.159, 10.258], [9.745, 0.372, 3.188], [1.947, 6.868, 10.071], [1.957, 0.061, 8.608], [9.201, 3.369, 8.006], [1.572, 6.928, 4.291], [3.918, 4.115, 1.442], [7.261, 0.257, 2.128], [1.902, 5.552, 7.966], [8.906, 9.39, 4.174], [0.079, 10.553, 11.041], [5.229, 1.919, 2.103], [7.679, 11.026, 8.953], [11.166, 3.944, 1.806], [7.105, 1.63, 7.027], [2.75, 4.354, 5.438]], "Si": [[10.015, 2.996, 1.156], [10.192, 10.094, 3.493], [2.235, 7.293, 0.361], [9.48, 6.855, 10.981], [6.084, 2.079, 9.976], [0.505, 5.135, 0.843], [4.786, 4.55, 0.165], [5.821, 0.582, 1.506], [0.213, 6.386, 5.0], [4.272, 3.12, 2.652], [8.382, 1.167, 2.879], [7.421, 10.726, 10.498], [3.062, 10.152, 8.602], [10.255, 0.465, 10.835], [11.043, 9.179, 0.583], [4.3, 10.235, 5.976], [5.182, 7.36, 4.891], [1.849, 10.205, 4.135]], "Ti": [[4.718, 9.307, 0.145], [9.861, 7.046, 7.645], [1.958, 1.81, 7.958], [5.105, 1.586, 6.911], [8.678, 1.217, 8.264], [2.262, 4.728, 9.525], [1.423, 7.323, 8.285], [8.598, 4.229, 9.611], [8.502, 7.788, 4.874]]}}, "structure_relaxed_by_dft": {"cubic_cell_side_angstrom": 11.258, "positions_angstrom": {"B": [[2.632, 7.668, 3.822], [7.008, 5.854, 11.113], [1.991, 1.63, 3.613], [9.176, 4.108, 6.825]], "Ge": [[8.272, 1.884, 5.747], [4.482, 4.44, 5.427], [1.228, 3.512, 5.504]], "O": [[6.53, 9.431, 10.888], [3.775, 7.82, 0.608], [1.039, 2.078, 4.48], [1.236, 8.503, 0.678], [7.115, 5.148, 9.911], [7.626, 2.433, 9.591], [8.734, 8.062, 6.696], [11.059, 7.946, 8.724], [5.018, 6.053, 5.861], [9.445, 0.888, 6.623], [9.294, 3.845, 11.203], [10.169, 1.014, 9.344], [10.034, 6.915, 4.386], [5.312, 3.359, 6.491], [9.502, 6.083, 9.505], [5.916, 5.637, 0.622], [1.811, 6.022, 1.305], [4.301, 10.488, 7.602], [3.746, 9.99, 10.098], [9.301, 5.441, 6.939], [5.501, 3.178, 10.937], [3.243, 1.746, 6.776], [8.867, 3.53, 5.633], [2.547, 2.952, 9.207], [0.228, 6.991, 6.546], [5.159, 0.299, 5.532], [8.791, 2.546, 2.141], [10.516, 9.375, 2.103], [7.591, 1.51, 4.235], [4.938, 8.8, 5.656], [0.716, 2.843, 7.034], [6.751, 7.397, 4.424], [9.874, 8.424, 11.013], [10.672, 1.673, 0.58], [2.074, 0.309, 3.249], [10.551, 6.203, 0.736], [2.749, 10.301, 5.479], [0.263, 10.058, 4.446], [7.982, 6.701, 0.274], [0.156, 4.783, 4.967], [4.809, 10.592, 1.473], [5.169, 1.559, 8.815], [2.41, 8.933, 3.32], [6.307, 0.746, 11.086], [2.872, 2.523, 3.105], [2.522, 8.731, 8.076], [5.021, 3.938, 3.825], [3.937, 7.208, 3.844], [0.836, 4.464, 10.675], [8.794, 11.082, 0.03], [3.892, 5.154, 10.245], [9.752, 0.369, 3.172], [1.963, 6.874, 10.074], [1.949, 0.063, 8.619], [9.217, 3.352, 8.001], [1.566, 6.939, 4.286], [3.938, 4.134, 1.443], [7.259, 0.256, 2.123], [1.88, 5.54, 7.966], [8.912, 9.421, 4.217], [0.078, 10.57, 11.083], [5.229, 1.928, 2.098], [7.679, 11.03, 8.964], [11.164, 3.954, 1.81], [7.113, 1.647, 7.039], [2.752, 4.365, 5.462]], "Si": [[10.002, 3.01, 1.167], [10.199, 10.101, 3.502], [2.245, 7.3, 0.358], [9.503, 6.859, 10.973], [6.095, 2.073, 9.984], [0.507, 5.139, 0.843], [4.791, 4.551, 0.15], [5.817, 0.586, 1.507], [0.21, 6.4, 5.001], [4.27, 3.13, 2.652], [8.381, 1.16, 2.882], [7.419, 10.724, 10.511], [3.06, 10.165, 8.611], [10.256, 0.467, 10.856], [11.051, 9.182, 0.597], [4.307, 10.254, 5.979], [5.185, 7.373, 4.907], [1.854, 10.224, 4.13]], "Ti": [[4.713, 9.32, 0.155], [9.88, 7.037, 7.65], [1.949, 1.817, 7.967], [5.111, 1.601, 6.931], [8.692, 1.205, 8.272], [2.258, 4.72, 9.524], [1.433, 7.32, 8.291], [8.622, 4.218, 9.602], [8.509, 7.814, 4.904]]}}, "run_times": ["melt and quench on the learned potential PET-MAD-S 1.6 (with VASP's single points, to correct its pressure), 6 runs (99 to 102 atoms): 3,708 to 4,432 s each on 4 vCPUs (Intel Xeon).", "r²SCAN+rVV10 relaxation in VASP, 6 runs (99 to 102 atoms): 488 to 2,648 s each on 16 vCPUs (AMD EPYC, Intel Xeon).", "r²SCAN response to a field in VASP, 4 runs (99 to 102 atoms): 1,900 to 2,321 s each on 16 vCPUs (AMD EPYC).", "r²SCAN response to a field in VASP (again, by damped steps, as the Born charges had missed their sum rule), 2 runs (100 to 102 atoms): 1,463 to 2,174 s each on 16 vCPUs (AMD EPYC, Intel Xeon).", "r²SCAN+rVV10 force constants in VASP, 4 runs (99 to 102 atoms): 992 to 2,280 s each on 16 vCPUs (AMD EPYC, Intel Xeon).", "r²SCAN+rVV10 elastic constants in VASP, 6 runs (99 to 102 atoms): 1,369 to 2,882 s each on 16 vCPUs (AMD EPYC, Intel Xeon).", "HSE06 levels in VASP, 4 runs (99 to 102 atoms): 214 to 334 s each on 16 vCPUs (AMD EPYC, Intel Xeon).", "r²SCAN optical spectrum in VASP, 4 runs (99 to 102 atoms): 715 to 989 s each on 16 vCPUs (AMD EPYC)."]}